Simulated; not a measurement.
{"formula": "HfTiO4", "space_group": "I-4m2", "property": "spin–orbit splittings at the band edges", "method": {"name": "r²SCAN with spin–orbit coupling", "program": "dft", "known_error": "In our tests on 11 semiconductors with no atom heavier than tellurium, r²SCAN's split-off energies were typically 5% under the measured ones (in Carrier and Wei, arXiv:cond-mat/0403409), while its gaps are usually too narrow, and its spin splittings have had only one test against measurement (Sakano et al., arXiv:1205.3005)."}, "notes": ["The bands, and so the gap, were made self-consistent with spin–orbit coupling, with no atom moved.", "Coordinates of k are in the reciprocal axes of the conventional cell.", "The remaining notes are on the crystal's structure and ground state.", "The gap in r²SCAN is typically 20 to 30% too narrow, by our tests."], "values": {"r²SCAN_gap_without_the_coupling_eV": 2.63, "r²SCAN_gap_with_the_coupling_eV": 2.63, "valence_top_at": "zone-boundary point k = (0.5, 0.5, 0)", "conduction_bottom_at": "Γ", "valence_spin_splitting_meV": 0, "valence_spin_splitting_coefficient_α_eV_Å": "under 0.05", "conduction_spin_splitting_meV": 0, "conduction_spin_splitting_coefficient_α_eV_Å": "under 0.05"}, "measured": ["Measured on HfTiO4 (orthorhombic, Pbcn): optical gap 3.42 eV (nanostructure, nanocrystalline sputtered film, allowed indirect transition, optical transmission)."], "structure": {"cell": {"a": 3.889, "c": 10.081}, "sites": [["Hf", "2a", 0, 0, 0], ["Ti", "2c", 0, 0.5, 0.25], ["O", "4e", 0, 0, 0.2131], ["O", "4f", 0, 0.5, 0.0546]], "relaxed_in": "r²SCAN", "starting_structure": "a calculated one from the Open Quantum Materials Database"}, "ground_state": {"method": "r²SCAN", "program": "dft", "energy_above_hull_meV_per_atom": 46, "magnetic_order": "none"}, "notes_on_the_results": {"notes": ["Without the coupling, neither edge is a threefold level that lies clear of the other bands, so no split-off energy is given.", "Spins at the valence edge: the band's two branches lie within 1 meV of each other. Near the zone-boundary point k = (0.5, 0.5, 0) they have no splitting that is linear in k, or one with a coefficient under 0.05 eV Å.", "Spins at the conduction edge: the band's two branches lie within 1 meV of each other. Near Γ they have no splitting that is linear in k, or one with a coefficient under 0.05 eV Å.", "The remaining notes are on the crystal's structure and ground state.", "Another structure of this formula, one from the Materials Project in space group P1, lies 17 meV per atom below the crystal."]}, "run_times": {"this_property": ["r²SCAN+SOC single point with band energies (6 atoms, 147 k-points, with a search for the band edges over many further k-points): 13 s on 16 vCPUs (AMD EPYC)."]}}